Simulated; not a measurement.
{"formula": "RbSrIrH6", "space_group": "F-43m", "property": "band gap under pressure", "method": {"name": "r²SCAN, from cells of slightly less and more volume with the shape and atoms relaxed, at 0 K", "program": "dft", "known_error": "In our tests of r²SCAN on nine mostly stiff crystals without moments, the gap's dE/d ln V was on average 1.0 eV from the measured one and its dE/dP 7 meV per GPa, though a soft crystal's error per GPa can be many times that."}, "notes": ["The slopes leave out spin–orbit coupling, which can change them.", "The remaining notes are on the crystal's structure and ground state.", "The gap in r²SCAN is typically 20 to 30% too narrow, by our tests.", "With spin–orbit coupling a gap in r²SCAN is usually too narrow, so it needn't be nearer the real one than the gap without."], "caution": "Some of these results are doubtful; see the notes after them.", "values": {"gap_slope_with_pressure_meV_per_GPa": 16.9, "gap_slope_with_log_volume_eV": -0.6, "least_direct_gap_slope_with_log_volume_eV": -0.91, "hydrostatic_bulk_modulus_GPa": 35.6}, "structure": {"cell": {"a": 7.922}, "sites": [["Rb", "4a", 0, 0, 0], ["Sr", "4b", 0.5, 0.5, 0.5], ["Ir", "4c", 0.25, 0.25, 0.25], ["H", "24g", 0.0383, 0.25, 0.25]], "relaxed_in": "r²SCAN", "starting_structure": "a calculated one, made by putting other elements into a structure from the Materials Project or the Crystallography Open Database and relaxing it with the learned potential PET-OMat"}, "ground_state": {"method": "r²SCAN", "program": "dft", "energy_above_hull_meV_per_atom": 0, "band_gap_eV": 3.45, "band_gap_with_spin_orbit_eV": 3.09, "magnetic_order": "none"}, "notes_on_the_results": {"notes": ["With 2% less and more volume (steps of 0.02 in ln V), and the shape and atoms relaxed, the pressure changes by +0.74 and −0.68 GPa, which is a bulk modulus of 35.6 GPa.", "The r²SCAN gap changes by +11 meV when squeezed and by −13 meV when stretched, so dE/d ln V is −0.60 eV and dE/dP is 16.9 meV per GPa.", "The least direct gap changes by +18 meV when squeezed and by −19 meV when stretched, so its dE/d ln V is −0.91 eV and its dE/dP is 25.6 meV per GPa.", "A slope of under 1 eV in the volume is within the method's error, so even its sign is unsure."]}, "run_times": {"this_property": ["r²SCAN relaxation in a fixed cell, 3 runs (9 atoms, 7×7×7 k-mesh): from 11 s (1 step) to 15 s (3 steps) on 4 vCPUs (Intel Xeon), summing to 41 s.", "r²SCAN single point with band energies, 3 runs (9 atoms, 4×4×4 k-mesh): from 8 s (bands at 21 k-points) to 10 s (bands at 23 k-points) on 4 vCPUs (Intel Xeon), summing to 26 s.", "Together these used 4.5 vCPU-minutes."]}}